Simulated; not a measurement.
{"property": "XPS core-level shifts at a defect", "host": "Hf₀.₅Zr₀.₅O₂ in hafnia's polar orthorhombic form, with Hf and Zr in alternate (001) planes", "formula": "HfZrO4", "space_group": "Pc", "defect": "Rh on a site of Hf", "symbol": "Rh_Hf(-1)", "charge": -1, "series": ["Core-level shifts of the host's atoms around a guest on a site of Hf in Hf₀.₅Zr₀.₅O₂ in hafnia's polar orthorhombic form, with Hf and Zr in alternate (001) planes"], "method": "Every value is calculated by DFT, and not measured, in the plane-wave PAW program VASP 6.6.1. The cell has 144 sites, on a lattice from r²SCAN in our DFT code, with one mean-value k-point, a cutoff of 410 eV and the PAW files Hf_sv_GW, O, Rh_pv and Zr_sv. The start is the lowest state of this charge in an earlier search of many sites, shapes and spins, in r²SCAN and HSE06. Its relaxation is in the meta-GGA r²SCAN, as a closed shell. That state's bonds, charges and core levels are used to choose at most three atoms, within 5.5 Å of the defect. On that structure, r²SCAN, the screened hybrid HSE06 and the GGA PBEsol give each one's binding energy as the difference of two total energies (ΔSCF), without and with a whole core hole. Its electron leaves the cell, the valence electrons relax, and the atoms and the other core electrons are held. The hole has no spin, and there is no spin–orbit coupling. Such an energy holds a constant of the PAW file, so only its shift is given, from a reference in the same supercell. Our own code aligns each cell with the perfect one by its far atoms' core levels, and takes out the potential of a charged defect's images, as Kumagai and Oba's point charges (Phys. Rev. B 89, 195205) in the crystal's calculated static permittivity. Bader charges are from critic2, with the smooth valence density summed in the whole density's basins, so they can differ from all-electron ones. The warm-ups start from neutral atoms' density, which in a charged cell draws a harmless warning from VASP's mixer (BRMIX).", "definitions": "A positive shift is to a higher binding energy. It's that between two peaks of one sample, with one Fermi level, in the limit of few defects. A defect that moves the Fermi level also moves all the peaks together, which isn't counted. A charged defect's own potential is counted, with no screening by free carriers or by a nearby defect of the other sign. The initial-state part is from the Kohn–Sham core level in the ground state, and the screening part is the rest, which is negative where the electrons screen the hole better than at the reference. The final state is the one that an SCF with a closed shell reached, and there are no satellites, widths or intensities. Few atoms lie beside a dilute defect, so a shift doesn't show that its peak could be seen. A small v is a vacancy.", "lab_check": "This method missed its lab check, whose mark was a mean miss of 25%. On 36 shifts of a host's atom with one or two known bonds changed, r²SCAN's mean miss was 0.63 eV, or 56% of the measured shifts' mean size (59% in HSE06 and 52% in PBEsol). Of the 34 that were measured at 0.3 eV or more, it gave 33 the right sign and 1 almost no shift, but it gave the smaller shift of Si–H in silicon the wrong sign. All are lines of O, C, Si, Ge or As, so no metal's line was checked, and none was measured at a lone defect in a bulk crystal. They are of the same bond at a surface, at an interface or in a film, where its strain, screening and charge differ. Our shift was too large in 13 of the 14 where our defect was charged (mostly O–H), and too small in 15 of the 22 where it was neutral. On 6 shifts between two forms of a guest, mostly in heavily doped or implanted samples, r²SCAN's mean miss was 2.55 eV (89%), with every sign right. Most of that miss is from two shifts in SiO₂ between forms of opposite charge, which it made about 2.5 times too large.", "known_error": "In our tests in r²SCAN, a cell about twice as large moved 35 shifts at 16 charged defects by a mean 0.02 eV (1.5% of their mean size) and at most 0.08, and 12 shifts at 6 neutral ones by a mean 0.04 eV (6%) and at most 0.15, at a deep defect in silicon. A cutoff of 600 eV with harder PAW files for the light elements moved 20 shifts by a mean 0.01 eV (0.7%). Like atoms' core levels in the perfect cells differ by up to 0.04 eV, and mostly by under 0.01, so a shift of under 0.1 eV means little. Searching 47 defects again, with three times the random moves, found a state that was over 0.1 eV lower at 5 of their 154 stable charges (3%), all in oxides.", "notes": ["Rh's own line isn't given, as this defect is the reference for Rh's other forms in this crystal.", "In our tests on a few gas molecules, this PAW file for Hf, with its frozen core, made Hf 4f shifts from the HfO₂ molecule's line about 0.3 eV (19%) larger than all-electron ΔSCF's in PySCF."], "lines": [{"line": "O 1s", "atom": "O2", "which": "the O whose bonds the defect changes most, or one of several such, which is on or near a site of its own, 2.0 Å from the nearest part of the defect", "neighbours_in_r²SCAN": "1 Rh at 1.99 Å and 2 Zr at 2.02 to 2.16 Å", "Bader_charge_in_r²SCAN_e": -1.17, "against": "the line of O on the same kind of site in the perfect crystal", "shift_eV": {"r²SCAN": 0.09, "HSE06": 0.09, "PBEsol": 0.13}, "shift_from_the_mean_line_of_all_its_sites_eV": {"r²SCAN": -0.13, "HSE06": -0.14, "PBEsol": -0.1}, "agreement_between_methods": "The three methods don't settle the sign, as at least one is within 0.1 eV of zero. They span 0.04 eV, or 39% of their mean size.", "parts_in_r²SCAN_eV": {"initial_state": 0.39, "screening": -0.3}, "alignment_and_images_included_in_r²SCAN_eV": -0.17, "reference_sites_in_r²SCAN": [{"share": 0.25, "neighbours": "2 Hf at 2.12 to 2.24 Å and 2 Zr at 2.15 to 2.26 Å", "Bader_charge_e": -1.34, "shift_from_the_mean_eV": 0.21}, {"share": 0.25, "neighbours": "2 Hf at 2.13 to 2.25 Å and 2 Zr at 2.13 to 2.26 Å", "Bader_charge_e": -1.34, "shift_from_the_mean_eV": 0.23}, {"share": 0.25, "neighbours": "2 Hf at 2.04 to 2.13 Å and 1 Zr at 2.17 Å", "Bader_charge_e": -1.32, "shift_from_the_mean_eV": -0.22}, {"is_this_atom's": true, "share": 0.25, "neighbours": "2 Zr at 2.04 to 2.16 Å and 1 Hf at 2.13 Å", "Bader_charge_e": -1.32, "shift_from_the_mean_eV": -0.22}]}, {"line": "O 1s", "atom": "O8", "which": "of the O at and around the defect, the one with the largest initial-state shift, which is on or near a site of its own, 2.9 Å from the nearest part of the defect", "neighbours_in_r²SCAN": "1 Hf at 2.02 Å and 2 Zr at 2.02 to 2.14 Å", "Bader_charge_in_r²SCAN_e": -1.27, "against": "the line of O on the same kind of site in the perfect crystal", "shift_eV": {"r²SCAN": -0.68, "HSE06": -0.72, "PBEsol": -0.65}, "shift_from_the_mean_line_of_all_its_sites_eV": {"r²SCAN": -0.45, "HSE06": -0.47, "PBEsol": -0.42}, "agreement_between_methods": "The three methods agree on the sign. They span 0.07 eV, or 10% of their mean size.", "parts_in_r²SCAN_eV": {"initial_state": -0.66, "screening": -0.02}, "alignment_and_images_included_in_r²SCAN_eV": -0.17, "reference_sites_in_r²SCAN": [{"share": 0.25, "neighbours": "2 Hf at 2.12 to 2.24 Å and 2 Zr at 2.15 to 2.26 Å", "Bader_charge_e": -1.34, "shift_from_the_mean_eV": 0.21}, {"is_this_atom's": true, "share": 0.25, "neighbours": "2 Hf at 2.13 to 2.25 Å and 2 Zr at 2.13 to 2.26 Å", "Bader_charge_e": -1.34, "shift_from_the_mean_eV": 0.23}, {"share": 0.25, "neighbours": "2 Hf at 2.04 to 2.13 Å and 1 Zr at 2.17 Å", "Bader_charge_e": -1.32, "shift_from_the_mean_eV": -0.22}, {"share": 0.25, "neighbours": "2 Zr at 2.04 to 2.16 Å and 1 Hf at 2.13 Å", "Bader_charge_e": -1.32, "shift_from_the_mean_eV": -0.22}]}, {"line": "Hf 4f", "atom": "Hf18", "which": "of the Hf at and around the defect, the one with the largest initial-state shift, which is on or near a site of its own, 3.8 Å from the nearest part of the defect", "neighbours_in_r²SCAN": "7 O at 2.02 to 2.29 Å", "Bader_charge_in_r²SCAN_e": 2.65, "against": "the line of Hf in the perfect crystal", "shift_eV": {"r²SCAN": -0.37, "HSE06": -0.39, "PBEsol": -0.35}, "agreement_between_methods": "The three methods agree on the sign. They span 0.04 eV, or 11% of their mean size.", "parts_in_r²SCAN_eV": {"initial_state": -0.37, "screening": 0.0}, "alignment_and_images_included_in_r²SCAN_eV": -0.17, "reference_sites_in_r²SCAN": [{"neighbours": "7 O at 2.04 to 2.25 Å", "Bader_charge_e": 2.66}]}], "structure_in_r²SCAN": {"shape": "One Rh lies 0.35 Å from a 7-fold site of Hf, with 6 O at 1.99 to 2.27 Å.", "largest_force_eV_per_Å": 0.02, "triplet_above_the_closed_shell_at_this_structure_and_k_point_eV": 1.27, "nearest_and_most_shifted_atoms": {"columns": "atom, x, y and z (Å from the defect's middle), Bader charge (e), and initial-state shift (eV; Hf 4f, O 1s and Zr 3d) from its own site in the perfect crystal, or for one of the defect's own atoms from its reference", "rows": ["Rh1 0.000 0.000 0.000 +1.36 –", "O2 0.246 -0.911 1.753 -1.17 +0.39", "O3 1.547 -0.940 -0.930 -1.20 +0.20", "O4 1.036 1.428 1.033 -1.21 +0.35", "O5 -1.090 -1.557 -0.918 -1.22 -0.11", "O6 -1.577 1.039 0.957 -1.23 -0.07", "O7 0.829 1.461 -1.522 -1.28 -0.28", "O8 -1.988 1.249 -1.636 -1.27 -0.66", "Zr9 2.093 0.055 2.314 +2.66 -0.14", "O10 -2.366 -1.660 1.614 -1.31 -0.12", "Zr11 -0.573 2.406 2.262 +2.66 -0.16", "Hf12 2.390 2.413 -0.273 +2.65 -0.11", "Zr13 2.040 0.086 -2.765 +2.67 -0.15", "Zr14 -0.588 -2.656 2.327 +2.66 -0.22", "Hf15 2.409 -2.644 -0.250 +2.64 -0.16", "O16 0.299 -0.909 -3.541 -1.32 -0.13", "Zr17 -0.574 2.406 -2.743 +2.68 -0.26", "Hf18 -2.874 2.422 -0.252 +2.65 -0.37", "Zr19 -3.199 0.090 -2.766 +2.66 -0.33", "O20 -4.533 1.435 -1.479 -1.33 -0.25"]}, "primitive_cell_Å": ["0.0000 5.0511 0.0000", "-0.0077 0.0000 5.0781", "5.2654 0.0000 -0.0080"], "supercell_matrix": [[-2, 1, -1], [1, -2, -1], [-1, -2, 1]], "nearest_image_Å": 12.5}, "run_times": ["r²SCAN relaxation in VASP, with core levels and a triplet's single point (144 atoms): 1,262 s on 16 vCPUs (AMD EPYC).", "r²SCAN relaxation of the perfect cell in VASP, with core levels (144 atoms): 748 s on 16 vCPUs (AMD EPYC).", "r²SCAN single point in VASP, and its Bader charges in critic2, 2 runs (144 atoms): 243 to 342 s each on 16 vCPUs (AMD EPYC).", "r²SCAN single points without a core hole and with each, in VASP, from a semilocal warm-up, 3 runs (144 atoms): 438 to 2,006 s each on 16 vCPUs (AMD EPYC).", "HSE06 single point without a core hole, in VASP, from a semilocal warm-up, 2 runs (144 atoms): 1,276 to 1,560 s each on 16 vCPUs (AMD EPYC, Intel Xeon).", "HSE06 single point with a core hole, in VASP, from a semilocal warm-up, 8 runs (144 atoms): 953 to 2,139 s each on 16 vCPUs (AMD EPYC, Intel Xeon).", "PBEsol single points without a core hole and with each, in VASP, from a semilocal warm-up, 3 runs (144 atoms): 208 to 459 s each on 16 vCPUs (AMD EPYC).", "PBEsol single point without a core hole, in VASP, from a semilocal warm-up (144 atoms): 122 s on 16 vCPUs (AMD EPYC)."]}